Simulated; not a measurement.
{"formula": "CaCu2AlS4", "space_group": "I-42m", "property": "orbital make-up of the electronic states", "method": {"name": "r²SCAN, with Löwdin's projections of the states", "program": "our DFT code", "known_error": "In our tests on 61 crystals, our DFT code and VASP agreed within 0.05 eV on a centre and 1 point on a share nine times in ten, but another choice of orbitals often changes a share by 10 to 60% of itself, and typically moves a centre by 0.1 eV, or by 0.3 for an early metal's d and 0.7 for a metal's p."}, "notes": ["Our DFT code projects the states on free atoms' orbitals, made orthogonal by Löwdin's method, and our own script averages over energy, so counts and shares are approximate.", "A shell's centre is the mean energy of the middle 80% of its filled states, over all its element's atoms, and its marks are the means around their 10% and 90% points. Its count includes its share of the bonds, so a formally empty shell has one too.", "Energies are from the Fermi level, and states are counted down to −12 eV, or −17 for Al 3p and S 3p. A shell may have gaps between its marks, so its centre is a mean and needn't be a level. Weight in a distant band can pull a mark far out, and the centre too.", "Densities of states are of both spins, and are converged to about 5%, except beside narrow peaks and in dips. Those at the Fermi level are averaged over about 0.1 eV, so beside a steep edge they take in its tail.", "The rest of the states lies in shells that aren't named, such as most elements' outer s, or in no orbital, as between the atoms. Most metals' empty p shells aren't projected on, so their neighbours' counts and shares take in part of that weight.", "The empty d shell of Ca is projected on for the shares, and not for the counts.", "The d shell of Ca is wide enough to take in part of the neighbours' states, so its weight at the Fermi level can be too high."], "caution": "The crystal's structure or ground state is in some doubt; see the notes after the results.", "structure": {"cell": {"a": 6.311, "c": 7.541}, "sites": [["Ca", "2a", 0, 0, 0], ["Cu", "4d", 0, 0.5, 0.25], ["Al", "2b", 0, 0, 0.5], ["S", "8i", 0.2066, 0.2066, 0.3305]], "relaxed_in": "r²SCAN", "starting_structure": "a calculated one from the Alexandria database"}, "values": {"filled_shells": {"Cu 3d": {"electrons_per_atom": 9.6, "centre_eV": -2.38, "lower_mark_eV": -4.1, "upper_mark_eV": -1.2}, "Al 3p": {"electrons_per_atom": 1.7, "centre_eV": null, "lower_mark_eV": null, "upper_mark_eV": -2.5}, "S 3p": {"electrons_per_atom": 5.0, "centre_eV": -3.51, "lower_mark_eV": -5.8, "upper_mark_eV": -1.1}}, "states_at_the_fermi_level_per_eV_per_atom": 0.33, "mean_states_per_eV_per_atom_in_ranges_from_the_fermi_level": {"−1.5 to 0 eV": 0.47, "−0.3 to 0 eV": 0.34, "0 to 0.3 eV": 0.33, "0 to 1.5 eV": 0.083}, "shares_at_the_fermi_level_percent": {"S 3p": 49, "Cu 3d": 42, "Al 3p": 1, "Ca 3d": 1, "the rest": 6}, "states_at_the_fermi_level_per_eV_per_atom_of_its_element": {"Ca 3d": 0.032, "Cu 3d": 0.55, "Al 3p": 0.033, "S 3p": 0.32}}, "ground_state": {"method": "r²SCAN", "program": "our DFT code", "energy_above_hull_meV_per_atom": 89, "magnetic_order": "antiferromagnetic", "kind_of_order_is_decided_in_this_method": false}, "notes_on_the_results": {"notes": ["Part of Al 3p lies far down, among the s bands, which pull its lower mark down to −13.5 eV, and can pull its centre too, which comes out at −7.81 eV, so neither is given as a value.", "Within 1.5 eV of the Fermi level the density of states, per eV and atom and averaged over about 0.1 eV, is highest (1.08) at the lower end of that range. Within 1.5 eV of the Fermi level it is lowest (0.000) at +1.45 eV.", "The remaining notes are on the crystal's structure and ground state.", "The magnetic order is undecided, since the lowest states are too close to rank with confidence. Only some starts reach its moments, and DFT often gives such a metal moments that the real one lacks, so this one's may not be real."]}, "run_times": {"this_property": ["Our DFT code, r²SCAN single point with density of states, 2 runs (16 atoms, 180 k-points, 1,089-point k-mesh for the density of states, spin-polarised): 48 to 94 s each on 16 vCPUs.", "Of these, the runs added for the analysis of the shells (methods run: r²SCAN) used 25 vCPU-minutes.", "Of these, the runs added for the analysis of the Fermi level (methods run: r²SCAN) used 13 vCPU-minutes.", "A calculation may also rest on runs that weren't added for it."]}}